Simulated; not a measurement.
{"formula": "Mg5Ga2", "space_group": "Ibam", "property": "phonon-limited electrical resistivity", "method": {"name": "Harmonic phonons and their coupling to the electrons by linear response in r²SCAN, without spin–orbit coupling, and then the Boltzmann equation, whose result our own script scales to the converged plasma energy", "program": "dft", "known_error": "In our tests it gave 0.35 to 1.6 times the measured resistivities of 37 compounds, and typically 0.85 times."}, "notes": ["The mesh of phonons stands for a supercell 14 Å wide. The electrons' smearing of 0.4 eV, with which the phonons were calculated, can hide a weak charge-density wave. For the sums over the Fermi surface, the phonons and their coupling were interpolated onto a much denser mesh.", "The resistivity that is given without an axis is the inverse of the conductivity's mean over directions, the mean free path is a mean too, and the plasma energy a root mean square.", "In our tests on 20 superconductors, λ in r²SCAN was typically 1.5 times the value inferred from experiment."], "caution": "Some of these results are doubtful; see the notes after them.", "values": {"resistivity_300K_microohm_cm": 17, "resistivity_by_axis_300K_microohm_cm": {"a": 18, "b": 16, "c": 17}, "resistivity_rise_300K_percent_per_K": 0.36, "resistivity_77K_microohm_cm": 2.7, "resistivity_of_8nm_wire_along_best_of_three_axes_300K_microohm_cm": 32, "current_weighted_mean_free_path_300K_nm": 10, "drude_lifetime_300K_fs": 11, "electronic_thermal_conductivity_by_wiedemann_franz_300K_W_per_m_K": 44, "plasma_energy_eV": 5.1, "plasma_energy_by_axis_eV": {"a": 5.0, "b": 5.3, "c": 5.1}, "root_mean_square_fermi_speed_1e6_m_per_s": 0.78, "states_of_both_spins_at_fermi_level_per_eV_per_atom": 0.33, "electron_phonon_coupling_lambda": 0.4, "transport_electron_phonon_coupling": 0.38, "phonon_energy_below_which_half_of_the_transport_coupling_lies_meV": 15, "phonon_energy_below_which_half_of_the_resistivity_at_77K_lies_meV": 12}, "structure": {"cell": {"a": 6.926, "b": 13.586, "c": 5.996}, "sites": [["Mg", "4a", 0, 0, 0.25], ["Mg", "8g", 0, 0.2324, 0.25], ["Mg", "8j", 0.1547, 0.416, 0], ["Ga", "8j", 0.2363, 0.6222, 0]], "relaxed_in": "r²SCAN", "starting_structure": "a measured one from the Crystallography Open Database"}, "ground_state": {"method": "r²SCAN", "program": "dft", "energy_above_hull_meV_per_atom": 0, "magnetic_order": "none"}, "notes_on_the_results": {"notes": ["In μΩ cm, the resistivity is 1207 times the transport coupling, λ_tr, over the square of the plasma energy in eV, times 0.96 for how fully 300 K excites the phonons, and times 0.99 for the rest: the current favours the states that scatter least, and the bands change within kT of the Fermi level. The rise with temperature and the value at 77 K are by Ziman's formula, which at 77 K lay 10 to 80% above the full Boltzmann equation in our tests.", "The wire is a square one along b, the best of three directions at right angles, whose walls scatter every electron diffusely. Wires in other directions may differ: in our two tests on cubic metals, they gave up to 7% more in NiAl, and about twice as much in ReO₃.", "The mean free path isn't scaled to the converged plasma energy, and its convergence with the mesh for the Fermi surface wasn't checked. With an eighth of the points on the mesh for the Fermi surface, the resistivity comes out within 1%, and the wire's differs by 1%. The full mesh's density of states is within 3% of the converged one. The phonons' own mesh wasn't refined. The phonons were calculated directly at none of the wavevectors that would double the primitive cell, so an instability there could be missed."]}, "run_times": {"this_property": ["r²SCAN single point (14 atoms, 32 k-points): 8 s on 4 vCPUs (Intel Xeon).", "r²SCAN single point (14 atoms, 320 k-points): 7 s on 16 vCPUs (AMD EPYC).", "r²SCAN relaxation (14 atoms, 128 k-points, 2 steps): 11 s on 16 vCPUs (Intel Xeon).", "r²SCAN DFPT electron–phonon coupling with its ground state, Boltzmann resistivity and Eliashberg equations (14 atoms, 72 k-points, 9-point q-mesh, 1,944-point fine k- and q-mesh): 1.8 h on 60 vCPUs (Intel Xeon).", "Together these used 106 vCPU-hours."]}}